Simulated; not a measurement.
{"formula": "Nb2VB6", "space_group": "P6/mmm", "property": "Bader charges", "method": {"name": "r²SCAN, with Bader's analysis of the density", "program": "our DFT code", "known_error": "In our tests on over 100 crystals, our DFT code's and VASP's mean charges of an element differed by 0.01 e in the median, and by about 0.3 e at most, in perchlorates, where our DFT code's match a calculation with all the electrons."}, "notes": ["A Bader charge is not an oxidation state: in a salt it's usually smaller, and in an alloy it also counts how the atoms share the space.", "Our own script averages the atoms' charges, and gives any maximum of the density on a bond between two like atoms of a non-metal or metalloid to those atoms.", "Electrons between the atoms, as in an electride, count as an atom's unless the density has a maximum there.", "The remaining notes are on the crystal's structure and ground state.", "r²SCAN can give a metal moments that are too large, or that the real one lacks, and can choose the wrong order."], "values": {"mean_charges_e": {"Nb": 1.44, "V": 1.28, "B": -0.69}, "mean_basin_volumes_Å3": {"Nb": 11.2, "V": 8.7, "B": 8.1}}, "structure": {"cell": {"a": 5.296, "c": 3.284}, "sites": [["Nb", "2c", "1/3", "2/3", 0], ["V", "1a", 0, 0, 0], ["B", "6k", 0.3284, 0, 0.5]], "relaxed_in": "r²SCAN", "starting_structure": "a calculated one from the Alexandria database"}, "ground_state": {"method": "r²SCAN", "program": "our DFT code", "energy_above_hull_meV_per_atom": 21, "magnetic_order": "antiferromagnetic"}, "run_times": {"this_property": ["Our DFT code, r²SCAN single point with Bader charges (18 atoms, 750 k-points, spin-polarised): 38 s on 16 vCPUs (Intel Xeon)."]}}